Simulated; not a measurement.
{"formula": "AgF2", "space_group": "Cmce", "property": "band gap", "method": {"name": "HSE06, without phonons or spin–orbit coupling", "program": "dft", "known_error": "We have no test on such magnets, and in our tests on 44 magnetic insulators of 3d metals HSE06 missed the measured gap by 0.7 eV on average."}, "notes": ["HSE06's band edges were sought on its k-mesh, at points where the ground state's bands lie at or near their edges, and where its own levels pointed to a narrower gap. So a place that symmetry doesn't fix is usually taken from those bands, and is only rough.", "Coordinates of k are in the reciprocal axes of the conventional cell.", "The remaining notes are on the crystal's structure and ground state.", "r²SCAN+rVV10 can choose the wrong magnetic order, or give one to a crystal that really has none."], "structure": {"cell": {"a": 5.626, "b": 5.624, "c": 5.147}, "sites": [["Ag", "4a", 0, 0, 0], ["F", "8e", 0.25, 0.1529, 0.25]], "relaxed_in": "r²SCAN+rVV10", "starting_structure": "a calculated one from the Alexandria database"}, "values": {"band_gap_eV": 2.63, "gap_type": "indirect", "valence_top_at": "zone-boundary point k = (0.5, 0.5, 0.5)", "conduction_bottom_at": "near k = (0.5, 0.17, 0.17)", "least_direct_gap_eV": 2.75, "least_direct_gap_at": "zone-boundary point k = (0.5, 0.5, 0.5)", "sizes_of_the_largest_moments_within_atomic_spheres_μB": {"Ag": 0.6}}, "measured": ["Measured on AgF2 (alpha-AgF2, Pbca): band gap 2.2 eV (ceramic, spectroscopic ellipsometry).", "Measured on AgF2 (Pbca): ordered moment 0.7 μB (powder, for Ag, neutron diffraction).", "Measured on AgF2 (orthorhombic, Pbca): ordered moment 0.66 μB (for Ag, 4.2 K)."], "ground_state": {"method": "r²SCAN+rVV10", "program": "dft", "energy_above_hull_meV_per_atom": 0, "band_gap_eV": 0.78, "magnetic_order": "antiferromagnetic"}, "notes_on_the_results": {"notes": ["The remaining notes are on the crystal's structure and ground state.", "The crystal's relaxation began in space group Pbcn with 12 atoms in the primitive cell, and ended within 0.03 Å of the higher symmetry of space group Cmce."]}, "run_times": {"this_property": ["HSE06 single point with band energies (6 atoms, 108 k-points, bands at 6 k-points, spin-polarised): 22 s on 16 vCPUs (AMD EPYC)."]}}